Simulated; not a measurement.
{"formula": "Sr2YbNbO6", "space_group": "P2_1/c", "property": "magnetic ordering temperature, exchange couplings and magnons", "method": {"name": "r²SCAN fit to collinear orders' energies, with a classical Monte Carlo", "program": "The DFT code and UppASD 6.0.2", "known_error": "Our tests had too few crystals with such spins to give its error."}, "notes": ["These values belong to the calculated collinear order, which may well not be the real one, and another order would have others.", "The couplings are from the energies of collinear orders, with the relaxed crystal held. 17 runs were made, in cells of up to 40 atoms. The k-meshes have 16 to 36 points.", "The Curie–Weiss temperature is much rougher than an ordering temperature, and can have the wrong sign where couplings compete.", "With the same couplings, quantum spins S would have mean-field and Curie–Weiss temperatures (S + 1)/S times as large as these classical ones.", "The remaining notes are on the crystal's structure and ground state.", "r²SCAN binds trivalent Yb too weakly, by about 0.6 eV for each Yb atom beyond its usual error, and divalent YbCl₂ by 0.4, in our tests against measurement. It also puts Yb's filled 4f levels too high, which narrows the gap of a compound of divalent Yb or closes it.", "Beside the open 4f shell of trivalent Ce, Eu or Yb, the gap in r²SCAN usually opens at the 4f levels, and was 4 to 8 times too narrow in our tests on five oxides.", "With spin–orbit coupling a gap in r²SCAN is usually too narrow, so it needn't be nearer the real one than the gap without.", "r²SCAN can choose the wrong magnetic order, or give one to a crystal that really has none."], "caution": "Some of these results are doubtful; see the notes after them.", "values": {"neel_temperature_K": null}, "structure": {"cell": {"a": 5.787, "b": 5.833, "c": 10.012, "beta": 125.1}, "sites": [["Sr", "4e", 0.2572, 0.0334, 0.7498], ["Yb", "2a", 0, 0, 0], ["Nb", "2d", 0.5, 0, 0.5], ["O", "4e", 0.1865, 0.0221, 0.2631], ["O", "4e", 0.2659, 0.7023, 0.0385], ["O", "4e", 0.3433, 0.226, 0.0429]], "relaxed_in": "r²SCAN", "starting_structure": "a measured one from the Crystallography Open Database"}, "ground_state": {"method": "r²SCAN", "program": "dft", "energy_above_hull_meV_per_atom": 0, "magnetic_order": "antiferromagnetic"}, "notes_on_the_results": {"notes": ["Because of the f moments of Yb, none of the figures below is given as a value.", "They are fitted to E = −Σ J e·e over pairs of unit vectors, so a positive J favours parallel spins. There are 6 couplings, out to 8.2 Å, which take in those of longer bonds. Of the couplings, 2 are too small to tell from none, and taken as none. The fit misses the energies by 0.00 meV per spin, where those energies span 0.12 meV per spin. The spins are Yb 1.0 μB, by the orders' net moments. Spin–orbit coupling is left out, and the functional describes the f moments of Yb badly, so what follows may be far from the truth. One of the orders lies 0.05 meV per spin below the calculated order.", "The chief couplings in meV, each with the first atom's number of such neighbours and how their spins lie: Yb–Yb +0.01 (6 at 5.79 Å, opposed), +0.01 (4 at 5.81 Å, parallel), +0.02 (2 at 5.83 Å, parallel).", "All of one atom's couplings add up to: Yb +0.05 meV. In such a sum each counts as positive where it favours this order. In the model, parallel spins lie 0.05 meV per spin below this order, with the structure held.", "Cooled in UppASD, the model ends in another collinear order, 0.05 meV per spin below this order. That gain is 65.2% of the cooled state's energy. In that state the Yb–Yb pairs at 5.79 Å that are opposed in this order have a mean cosine of +1.00.", "In a classical Monte Carlo (UppASD) the cooled state orders at 0.46 K, against 0.61 K in mean field. That state isn't the collinear order that was calculated. The Curie–Weiss temperature is +0.61 K.", "The remaining notes are on the crystal's structure and ground state.", "The ground state's band edges weren't searched for again with spin–orbit coupling, so its gap with that may be too wide."]}, "run_times": {"this_property": ["r²SCAN single point, 16 runs (spin-polarised): from 53 s (20 atoms, 36 k-points) to 6.6 min (40 atoms, 16 k-points) on 16 vCPUs (AMD EPYC), summing to 38 min.", "r²SCAN single point (20 atoms, 36 k-points, spin-polarised): 3.9 min on 4 vCPUs (AMD EPYC).", "UppASD, classical Heisenberg Monte Carlo temperature scan with the model's ground state (4 spins and 24 couplings per cell, supercells of some thousands of spins): 29 s on 16 vCPUs (AMD EPYC).", "Together these used 11 vCPU-hours."]}}